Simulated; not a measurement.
{"formula": "Si2(CN2)N2", "space_group": "Aea2", "property": "point defect", "of": {"defect": "interstitial Cu"}, "method": {"name": "HSE06 supercell at one k-point, with the atoms relaxed from where r²SCAN left them after a search in PBEsol, and corrected for its size, with r²SCAN's changes of energy in a larger supercell of 168 atoms", "program": "VASP 6.6.1, with our DFT code for the band gap and the permittivities, and pydefect 0.10.1 for the correction", "known_error": "This sort of defect wasn't checked systematically, but donors' levels deeper than 0.1 eV were 0.3 eV from measured ones on average, and anion vacancies' 0.5 eV; those tests had no larger supercell and no relaxation in the hybrid."}, "notes": ["Charges from +3 to −3 were calculated, in a supercell of 84 atoms whose images lie 10.9 Å apart. There, at one mean-value k-point, away from Γ, VASP relaxed 38 defect structures with PBEsol, and then, with r²SCAN, the best at each charge that the defect held. A relaxation stops, often at its first step in the second functional, once it is predicted to gain under 4 meV more in the first or 8 meV in the second, and that gain is counted. One that runs out of steps may have up to 50 meV left. The size correction (after Kumagai and Oba) uses a static permittivity of 4.9 to 8.8 by axis.", "Where Cu has a partly filled d or f shell, its levels are less sure, since its starting structures and spins are r²SCAN's, and a hybrid too can misplace such a shell.", "Each charge's spin was chosen in PBEsol, at a k-point that splits degenerate levels, so a higher one may be the true one. Only its likeliest places were calculated, so a lower one may have been missed. Only the nearest neighbours are listed, so longer bonds may be left out.", "The remaining notes are on the crystal's structure and ground state.", "The gap in r²SCAN is typically 20 to 30% too narrow, by our tests."], "caution": "Some of these results are doubtful; see the notes after them.", "values": {"host_band_gap_eV": 5.79, "stable_charges": [2, 1, -1, -3], "further_charges_may_be_stable": true, "transition_levels": [{"charges": "+2/+1", "above_valence_band_eV": 0.34, "below_conduction_band_eV": 5.45}, {"charges": "+1/-1", "above_valence_band_eV": 3.84, "below_conduction_band_eV": 1.95}, {"charges": "-1/-3", "above_valence_band_eV": 5.1, "below_conduction_band_eV": 0.69}]}, "structure": {"cell": {"a": 5.469, "b": 13.925, "c": 4.85}, "sites": [["Si", "8b", 0.0971, 0.2023, 0], ["C", "4a", 0, 0, 0.0489], ["N", "8b", 0.0286, 0.0856, 0.0551], ["N", "8b", 0.1257, 0.2281, 0.6543]], "relaxed_in": "r²SCAN", "starting_structure": "a calculated one from the Materials Project"}, "ground_state": {"method": "r²SCAN", "program": "our DFT code", "energy_above_hull_meV_per_atom": 85, "magnetic_order": "none"}, "notes_on_the_results": {"notes": ["VASP then relaxed the perfect cell and seven of the defect's structures in HSE06, on the same lattice. The perfect cell's atoms moved by up to 0.02 Å, which gained 0.03 eV, and the defect's structures were given the same moves beforehand. The valence-band top is the perfect cell's highest level, moved by r²SCAN's step from its k-point to the true top. The gap of 5.79 eV is HSE06's by our DFT code on r²SCAN's structure, plus the 0.02 eV by which relaxing widened it at the cell's k-point.", "With r²SCAN, VASP also relaxed the states that are stable or nearly so in a larger supercell, of 168 atoms whose images lie 13.9 Å apart, and corrected them likewise. That changed their energies by −0.04 eV at +2, −0.02 eV at +1, +0.01 eV at 0, 0.00 eV at −1, −0.06 eV at −2 and −0.13 eV at −3. HSE06 wasn't run in that cell, and its energies at those charges are given the same changes.", "As the Fermi level rises through the gap, the defect's charge goes from +2 to +1, then −1, then −3. (+2/+1) lies 0.34 eV above the valence-band top and 5.45 eV below the conduction-band bottom. (+1/−1) lies 3.84 eV above the valence-band top and 1.95 eV below the conduction-band bottom. It takes more than one electron at once (negative U), and there the charge 0 lies 0.40 eV higher. (−1/−3) lies 5.10 eV above the valence-band top and 0.69 eV below the conduction-band bottom. It takes more than one electron at once (negative U), and there the charge −2 lies 0.16 eV higher.", "Counting from the valence-band top, the study from r²SCAN's energies, in HSE06's gap of 5.77 eV on r²SCAN's structure, has (+2/+1) at 0.50 eV; (+1/−1) at 3.62 eV; (−1/−3) at 5.00 eV.", "At a charge of +1, it has 4 N at 2.10 to 2.28 Å. At a charge of +2, with one unpaired electron and 67% of the atoms' spin on one Cu, it has 4 N at 2.03 to 2.08 Å. At a charge of −1, it has 2 C at 1.82 Å and 2 N at 1.93 to 2.01 Å. At a charge of −3, it has 3 C at 1.93 to 2.00 Å.", "At a charge of +3 the run of a structure that isn't among the stable ones in r²SCAN didn't finish soundly, and is left out.", "The defect's own relaxation in HSE06 gained 0.02 eV at +2, 0.05 eV at +1, 0.04 eV at 0, 0.02 eV at −1, 0.04 eV at −2 and 0.03 eV at −3.", "The following capture's numbers are only for information, and aren't settled, since one of its two states isn't counted as stable. At a charge of −1 the defect can capture a hole from the valence-band top, which frees 3.44 eV. The atoms then move, by 1.4 amu^½ Å in mass-weighted distance, and give 1.04 eV to phonons, so the emission peaks at 2.40 eV. Of that relaxation, 0.26 eV is the correction for the cell's size, mostly for the ions' polarisation beyond it. The motion and its forces are only those within the cell. By the forces that set off that motion, the phonons' mean energy is 116 meV, and so the Huang–Rhys factor is 9.0. That makes the band 0.82 eV wide at half its height in the cold, and 0.83 eV at 300 K. The two states' parabolas cross 1.4 eV up, which is the classical barrier to capture without light. Any error in HSE06's gap passes into these energies. This capture is at the level (0/−1), 3.44 eV above the valence-band top and 2.35 eV below the conduction-band bottom. That isn't among the levels above, since the state at a charge of 0 misses being stable by 0.40 eV where it comes nearest. In that state, with one unpaired electron and 84% of the atoms' spin on four N, one C and one Cu, it has 2 C at 1.92 to 1.96 Å and 2 N at 1.92 to 1.99 Å.", "In the study in r²SCAN, the last electron at a charge of −3 is bound hardly more deeply, if at all, than one that traps itself in the perfect crystal, which gains 1.38 eV with its self-interaction avoided. So it may belong or pass to the host, and that charge may not be stable. HSE06 often makes so wide a gap too narrow, by a few tenths of an eV or, in the widest, by over 2 eV, so levels may lie further from one edge or both than is given, and one just inside the true gap may be missed."]}, "run_times": {"this_property": ["Our DFT code, r²SCAN single point (14 atoms, 75 k-points): 8 s on 4 vCPUs (AMD EPYC).", "Our DFT code, HSE06 single point with band energies (14 atoms, 36 k-points, bands at 5 k-points): 26 s on 16 vCPUs (AMD EPYC).", "Our DFT code, r²SCAN single point with band energies (14 atoms, 144 k-points, bands at 4 k-points): 12 s on 4 vCPUs (AMD EPYC).", "Our DFT code, r²SCAN DFPT Γ-point phonons, permittivity and Born charges with their ground state (14 atoms, 75 k-points, 75-point k-mesh for the density and further k-points of its own for the field's response): 12 s on 16 vCPUs (AMD EPYC).", "pydefect, finite-size charge corrections, 52 runs: 1 to 3 s each on 4 vCPUs, summing to 1.8 min.", "Its runs, timed or not, include those on the perfect crystal, and the semilocal search for the defect's structures."]}}